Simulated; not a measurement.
{"formula": "Ta2Si", "space_group": "I4/mcm", "property": "core-level shift in X-ray photoemission", "of": {"line": "Ta 4f", "reference": "tantalum, in space group 229"}, "method": {"name": "r²SCAN without spin–orbit coupling, with a core electron lifted to the Fermi level on one atom in a supercell of 24 atoms, and the valence electrons relaxed (ΔSCF). Our own script subtracts the reference crystal's result", "program": "VASP 6.6.1", "known_error": "In our tests on 43 lines of metals it missed the measured shifts by 0.3 eV on average, and Pd's and Pt's in intermetallics were about 0.6 too high."}, "notes": ["A positive shift is a higher binding energy than the reference's. The initial-state part is from the level's depth in the ground state, and the screening part is positive where the hole is screened less well than in the reference. Satellites, vibrations and surfaces are left out.", "The level's depth is from the crystal's own cell, and the screening part from two runs of the supercell with the same settings, with the hole and without. There the hole's atom is a species of its own, and the others may have softer PAW files.", "The reference was calculated at its measured structure."], "values": {"binding_energy_from_the_fermi_level_eV": 22.54, "binding_energy_shift_eV": 0.94, "initial_state_part_eV": 0.87, "screening_part_eV": 0.08, "counted_from": "the Fermi level", "reference_counted_from": "the Fermi level"}, "structure": {"cell": {"a": 6.169, "c": 5.048}, "sites": [["Ta", "8h", 0.1636, 0.6636, 0], ["Si", "4a", 0, 0, 0.25]], "relaxed_in": "r²SCAN", "starting_structure": "a calculated one from the Materials Project"}, "ground_state": {"method": "r²SCAN", "program": "our DFT code", "energy_above_hull_meV_per_atom": 0, "magnetic_order": "none"}, "notes_on_the_results": {"notes": ["The remaining notes are on the crystal's structure and ground state.", "Spin–orbit coupling takes the ground state's density of states at the Fermi level from 0.47 to 0.37 per eV per atom."]}, "run_times": {"this_property": ["VASP, r²SCAN ground state with its core levels, 2 runs: 19 s (1 atom, 23×23×23 k-mesh) and 36 s (6 atoms, 10×10×10 k-mesh) on 16 vCPUs (AMD EPYC).", "VASP, r²SCAN ΔSCF core-level binding energy from a ground state and a core-hole run, 2 runs: 4.4 min (24 atoms, 75 k-points) and 5.0 min (27 atoms, 4×4×4 k-mesh) on 16 vCPUs.", "Together these used 2.8 vCPU-hours.", "Its runs, timed or not, include those on its reference."]}}